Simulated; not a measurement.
{"material": "amorphous SiO₂/largely crystalline HfO₂ with an oxide layer of 50% Be and 50% Cs", "family": "dipole layers between amorphous silica and largely crystalline hafnia", "design": {"dopant": "Cs", "codopant": "Be", "share": 50}, "added_cations_1e14_per_cm2": {"Be": 3.63, "Cs": 3.63}, "method": "Learned potentials made this structure. NEP89 quenched the two films, and PET-MAD relaxed them, and then, with every mass set to 25 u, melted the middle of the stack at 5000 K, held it at 3200 K for 4.5 ps, cooled it to 1400 K in 9 ps and then to 100 K, and relaxed it. r²SCAN at 500 eV (PAW, Γ point, dipole correction) then relaxed it for up to 12 steps, towards 0.12 eV/Å. Atoms tagged 0 stayed where the potentials put them, and those tagged 2 moved as one body. The undoped stacks' and crystalline oxides' values were calculated beforehand in the DFT code, with the same PAW files. A threshold shift is the vacuum step of a blank, which is the same stack with a layer of HfO₂, less this stack's.", "check_against_measurements": "This method missed its check: for six elements, differences between mean shifts were 0.32 V off, where 0.25 was allowed and predicting no change gives 0.44. That supports a large change's direction, and not its size. The other quantities are unchecked. No measured shift was compared for Be. No measured shift was compared for Cs.", "limits": "There is no silicon channel, gate metal or fixed charge, and the layer was put at the interface by hand. The potentials have no explicit long-range electrostatics. PET-MAD's energies favour large dipoles more than r²SCAN's do, so it probably exaggerates differences between layers. The slab's free faces can set its gap. The melt's height is fixed by an assumed volume for each oxide, which the added thickness mostly repeats.", "note": "This is one small glass. Its step scatters from glass to glass by 0.6 to 1.2 V, depending on the layer, so only the mean of many is a prediction. A state's shares are as the DFT code divides it among the atoms, and another division would give other shares.", "zero_of_the_shifts": "The blank only adds HfO₂ to HfO₂, which should shift nothing, yet its vacuum step lies 0.26 ± 0.05 V from that of the stack with no layer, for an unknown cause. So the zero of these shifts is unsure by about that much, and those from the blank were mostly more negative than the measured ones.", "threshold_shift_of_all_cells_V": {"mean": -1.373, "standard_error": 0.101, "cells": 124, "mean_from_the_stack_with_no_layer": -1.105}, "r2SCAN": {"vacuum_step_hafnia_less_silica_eV": -1.004, "slab_gap_eV": 4.146, "highest_filled_state_shares": {"O": 0.95, "Si": 0.0, "Hf": 0.05, "Be": 0.0, "Cs": 0.0}, "lowest_empty_state_shares": {"O": 0.39, "Si": 0.0, "Hf": 0.61, "Be": 0.0, "Cs": 0.0}, "threshold_shift_V": -0.853, "largest_force_left_eV_per_angstrom": 0.073, "dopants": {"Be": {"effective_coordination_number": 2.97, "oxygen_bond_angstrom": 1.54, "share_of_its_oxygens_on_Si": 0.3, "share_of_its_oxygens_on_Hf": 0.7}, "Cs": {"effective_coordination_number": 7.47, "oxygen_bond_angstrom": 3.17, "share_of_its_oxygens_on_Si": 0.5, "share_of_its_oxygens_on_Hf": 0.5}}, "Si_O_Si_bridges": 46, "oxygens_on_one_Si": 4, "O_O_bonds": 0}, "structure_from_the_learned_potentials": {"cell_angstrom": [10.5, 10.5, 29.0], "elements": "O O Si O Si O O O O O Si Si O O O O O O O Si O O Si O O O O O Si O O O O Si O Si O Si O O Si O O O Si O O O Si O Si Si Si Si Si O O O O O O O O O Si Si Si Si O Si O Si Hf O O O Hf Hf O O O O O O Hf Hf O O O O O O O O O O O O O O O Hf Hf O O Hf Hf O O Hf Hf O O O Hf O O Hf Hf Hf O Hf O O O O O Hf O O Hf Hf O Hf O O O O Hf Hf O O Hf Hf O Be Cs O Be O Be Be Cs O O Cs O Cs", "tags": "00010011011110000011101100110101000001010110010010111111110011111000000011221221212122212111122122222211211112222122112211212112221121111212111211111111111111", "positions_angstrom": [[3.497, 2.172, 6.246], [4.709, 10.22, 8.573], [0.591, 2.062, 8.608], [7.489, 2.584, 9.294], [2.102, 1.363, 6.256], [1.678, 7.81, 5.149], [0.828, 2.065, 10.172], [4.3, 4.491, 12.813], [9.574, 1.588, 8.265], [8.652, 0.489, 10.471], [6.868, 3.994, 9.701], [9.299, 5.178, 11.341], [5.572, 3.786, 10.616], [1.025, 2.388, 5.591], [9.637, 4.157, 6.339], [4.038, 8.484, 5.801], [7.383, 0.137, 8.216], [5.687, 0.768, 6.406], [4.699, 8.288, 10.803], [4.242, 4.462, 11.217], [10.208, 5.946, 10.212], [10.448, 8.305, 8.882], [4.604, 1.01, 9.571], [7.917, 4.765, 10.65], [1.365, 6.654, 7.529], [8.922, 6.267, 7.96], [8.265, 7.7, 10.195], [2.326, 7.785, 9.806], [2.509, 8.99, 5.907], [8.932, 9.177, 12.344], [2.26, 10.498, 5.381], [3.21, 1.086, 10.399], [4.19, 7.248, 8.177], [8.236, 1.189, 9.084], [9.948, 6.637, 5.614], [6.011, 10.142, 7.548], [7.526, 5.428, 5.92], [3.889, 7.317, 9.79], [5.747, 3.474, 6.321], [5.083, 9.88, 12.817], [4.978, 2.168, 6.861], [8.959, 6.434, 12.391], [10.05, 3.903, 11.972], [4.911, 2.234, 8.504], [9.001, 5.64, 6.468], [6.698, 7.802, 12.421], [5.216, 6.1, 6.281], [1.629, 1.094, 7.805], [0.137, 2.656, 12.953], [0.963, 3.523, 7.968], [5.135, 8.316, 12.388], [9.45, 7.063, 9.259], [5.731, 0.798, 12.353], [2.228, 2.253, 10.959], [8.2, 7.799, 11.826], [2.931, 3.661, 10.677], [4.048, 5.89, 10.495], [1.698, 2.238, 12.48], [6.573, 4.87, 8.374], [2.074, 9.091, 7.459], [7.307, 0.734, 12.764], [5.737, 0.884, 10.715], [9.848, 1.225, 12.699], [4.905, 1.932, 13.065], [8.698, 0.296, 12.065], [6.244, 4.941, 6.767], [4.938, 7.596, 6.809], [1.471, 7.997, 8.454], [6.199, 8.6, 7.081], [1.042, 6.544, 5.93], [1.518, 5.007, 5.646], [0.704, 3.779, 6.366], [9.762, 9.696, 19.664], [6.119, 0.99, 17.017], [6.382, 6.637, 22.036], [9.882, 4.114, 21.846], [2.832, 4.672, 19.564], [8.131, 5.521, 22.328], [8.127, 9.4, 23.782], [6.38, 6.569, 18.686], [6.382, 4.112, 21.844], [2.566, 9.306, 17.907], [2.881, 6.636, 22.038], [8.232, 0.343, 20.294], [4.631, 5.522, 22.328], [1.13, 0.274, 22.314], [8.134, 6.962, 23.848], [3.678, 4.425, 17.687], [9.88, 1.393, 22.028], [3.553, 1.267, 17.153], [5.12, 6.156, 15.607], [1.088, 0.068, 20.15], [4.713, 5.101, 20.161], [4.629, 9.401, 23.786], [4.631, 6.961, 23.851], [1.071, 5.479, 20.224], [6.378, 9.365, 21.833], [4.629, 4.148, 23.797], [9.881, 6.639, 22.026], [4.629, 1.706, 23.843], [9.881, 9.368, 21.831], [6.382, 8.111, 23.419], [4.883, 2.787, 17.149], [4.551, 7.945, 20.106], [2.881, 9.362, 21.832], [6.498, 8.112, 19.996], [9.923, 6.427, 19.544], [2.669, 7.123, 15.714], [5.174, 3.467, 15.197], [1.13, 5.522, 22.327], [9.881, 8.109, 23.413], [1.132, 4.148, 23.799], [1.13, 1.705, 23.845], [3.799, 0.016, 19.636], [2.881, 8.111, 23.419], [2.88, 1.388, 22.027], [0.689, 8.117, 19.465], [4.706, 10.1, 17.794], [9.881, 2.855, 23.426], [6.38, 2.854, 23.425], [0.767, 0.973, 17.29], [2.119, 1.08, 18.657], [8.13, 4.147, 23.801], [8.213, 5.451, 20.195], [2.879, 4.112, 21.843], [8.076, 3.018, 18.901], [6.338, 9.77, 18.948], [4.629, 0.272, 22.312], [1.126, 6.96, 23.848], [6.38, 1.389, 22.03], [6.637, 4.396, 19.369], [2.747, 8.65, 19.843], [8.13, 1.706, 23.847], [7.372, 1.214, 18.665], [0.175, 9.019, 16.392], [5.622, 2.546, 19.036], [8.591, 8.049, 19.715], [1.129, 9.4, 23.785], [1.413, 7.676, 17.139], [8.13, 0.275, 22.313], [2.832, 6.733, 18.586], [2.068, 2.902, 19.255], [4.675, 6.433, 17.606], [2.881, 2.854, 23.422], [6.221, 4.509, 17.258], [10.293, 10.369, 16.992], [10.099, 3.585, 16.93], [4.217, 7.565, 13.456], [4.794, 3.31, 13.684], [9.0, 0.012, 17.906], [5.707, 4.78, 15.773], [4.016, 7.022, 14.891], [1.611, 5.976, 13.123], [10.393, 6.361, 17.648], [0.215, 3.162, 14.407], [7.766, 8.256, 15.779], [4.926, 8.347, 16.976], [2.35, 0.156, 14.556]]}, "structure_after_r2SCAN": {"cell_angstrom": [10.5, 10.5, 29.0], "elements": "O O Si O Si O O O O O Si Si O O O O O O O Si O O Si O O O O O Si O O O O Si O Si O Si O O Si O O O Si O O O Si O Si Si Si Si Si O O O O O O O O O Si Si Si Si O Si O Si Hf O O O Hf Hf O O O O O O Hf Hf O O O O O O O O O O O O O O O Hf Hf O O Hf Hf O O Hf Hf O O O Hf O O Hf Hf Hf O Hf O O O O O Hf O O Hf Hf O Hf O O O O Hf Hf O O Hf Hf O Be Cs O Be O Be Be Cs O O Cs O Cs", "tags": "00010011011110000011101100110101000001010110010010111111110011111000000011221221212122212111122122222211211112222122112211212112221121111212111211111111111111", "positions_angstrom": [[3.497, 2.172, 6.246], [4.709, 10.22, 8.573], [0.591, 2.062, 8.608], [7.495, 2.587, 9.303], [2.102, 1.363, 6.256], [1.678, 7.81, 5.149], [0.848, 2.096, 10.168], [4.303, 4.552, 12.783], [9.574, 1.588, 8.265], [8.678, 0.458, 10.44], [6.88, 4.002, 9.704], [9.315, 5.188, 11.357], [5.575, 3.826, 10.607], [1.025, 2.388, 5.591], [9.637, 4.157, 6.339], [4.038, 8.484, 5.801], [7.383, 0.137, 8.216], [5.687, 0.768, 6.406], [4.75, 8.4, 10.702], [4.247, 4.523, 11.192], [10.217, 5.95, 10.217], [10.448, 8.305, 8.882], [4.62, 1.019, 9.578], [7.944, 4.752, 10.654], [1.365, 6.654, 7.529], [8.922, 6.267, 7.96], [8.271, 7.7, 10.18], [2.334, 7.815, 9.805], [2.509, 8.99, 5.907], [9.016, 9.174, 12.32], [2.26, 10.498, 5.381], [3.236, 1.139, 10.423], [4.19, 7.248, 8.177], [8.236, 1.189, 9.084], [9.948, 6.637, 5.614], [6.011, 10.142, 7.548], [7.526, 5.428, 5.92], [3.904, 7.376, 9.78], [5.747, 3.474, 6.321], [5.123, 9.986, 12.773], [4.978, 2.168, 6.861], [8.949, 6.45, 12.391], [10.076, 3.943, 12.032], [4.911, 2.234, 8.504], [9.001, 5.64, 6.468], [6.722, 7.898, 12.36], [5.216, 6.1, 6.281], [1.629, 1.094, 7.805], [0.16, 2.656, 12.97], [0.963, 3.523, 7.968], [5.173, 8.434, 12.286], [9.457, 7.06, 9.258], [5.83, 0.889, 12.352], [2.246, 2.321, 10.947], [8.229, 7.825, 11.808], [2.942, 3.727, 10.626], [4.083, 5.969, 10.509], [1.736, 2.348, 12.474], [6.573, 4.87, 8.374], [2.074, 9.091, 7.459], [7.402, 0.746, 12.735], [5.769, 0.949, 10.711], [9.942, 1.214, 12.622], [5.124, 2.07, 13.125], [8.779, 0.288, 12.031], [6.244, 4.941, 6.767], [4.938, 7.596, 6.809], [1.471, 7.997, 8.454], [6.199, 8.6, 7.081], [1.042, 6.544, 5.93], [1.518, 5.007, 5.646], [0.704, 3.779, 6.366], [10.258, 10.286, 19.501], [6.565, 1.529, 16.888], [6.879, 7.207, 21.894], [10.379, 4.684, 21.704], [3.311, 5.21, 19.446], [8.629, 6.092, 22.186], [8.624, 9.971, 23.64], [6.892, 7.125, 18.519], [6.879, 4.682, 21.702], [3.065, 9.83, 17.802], [3.378, 7.206, 21.896], [8.75, 0.956, 20.135], [5.128, 6.092, 22.186], [1.627, 0.844, 22.172], [8.632, 7.532, 23.706], [4.09, 4.92, 17.558], [10.378, 1.963, 21.886], [4.0, 1.79, 17.055], [5.39, 6.606, 15.445], [1.59, 0.593, 20.055], [5.214, 5.654, 19.972], [5.126, 9.972, 23.644], [5.128, 7.531, 23.709], [1.558, 6.049, 20.088], [6.876, 9.935, 21.69], [5.126, 4.718, 23.655], [10.378, 7.209, 21.884], [5.126, 2.276, 23.701], [10.379, 9.938, 21.688], [6.879, 8.681, 23.277], [5.333, 3.291, 17.047], [5.051, 8.457, 19.992], [3.378, 9.932, 21.69], [6.991, 8.654, 19.862], [10.391, 7.0, 19.454], [2.906, 7.529, 15.603], [5.57, 3.892, 15.064], [1.627, 6.092, 22.185], [10.379, 8.68, 23.271], [1.629, 4.718, 23.657], [1.628, 2.275, 23.703], [4.311, 0.535, 19.517], [3.378, 8.681, 23.277], [3.377, 1.959, 21.885], [1.178, 8.666, 19.328], [5.189, 10.603, 17.655], [10.378, 3.425, 23.284], [6.878, 3.425, 23.282], [1.196, 1.438, 17.339], [2.632, 1.61, 18.601], [8.627, 4.718, 23.658], [8.69, 6.009, 20.06], [3.376, 4.682, 21.701], [8.566, 3.603, 18.587], [6.822, 10.295, 18.802], [5.126, 0.843, 22.17], [1.623, 7.531, 23.706], [6.878, 1.959, 21.888], [7.143, 4.96, 19.183], [3.247, 9.168, 19.731], [8.628, 2.276, 23.705], [7.865, 1.772, 18.488], [0.618, 9.565, 16.288], [6.125, 3.107, 18.923], [9.085, 8.638, 19.616], [1.627, 9.971, 23.643], [1.826, 8.218, 17.08], [8.628, 0.846, 22.171], [3.311, 7.259, 18.461], [2.531, 3.438, 19.175], [5.146, 6.921, 17.487], [3.378, 3.425, 23.28], [6.589, 5.088, 17.085], [10.705, 10.917, 16.858], [10.864, 4.144, 16.888], [4.201, 7.651, 13.263], [5.029, 3.504, 13.654], [9.396, 0.523, 17.728], [6.029, 5.255, 15.591], [4.186, 7.31, 14.759], [1.668, 6.075, 13.203], [10.777, 6.938, 17.545], [0.17, 3.042, 14.464], [8.281, 8.646, 15.804], [5.376, 8.838, 16.849], [2.696, 0.462, 14.546]]}, "run_times": ["melt and quench of 2 cells with the learned potential PET-MAD, 64 runs (158 atoms): 2,095 to 4,221 s each on 4 vCPUs (AMD EPYC, Intel Xeon).", "r²SCAN relaxation, 125 runs (158 atoms): 93 to 1,151 s each on 16 vCPUs (AMD EPYC, Intel Xeon).", "HSE06 single point, 4 runs (158 atoms): 336 to 896 s each on 16 vCPUs (AMD EPYC, Intel Xeon)."]}